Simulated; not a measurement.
{"formula": "Sr5Mg4Ag", "space_group": "P4/mmm", "property": "electric field gradients and quadrupole couplings", "method": {"name": "r²SCAN", "program": "dft", "known_error": "In our tests on 74 crystals, 83 quadrupole couplings of various elements lay typically 10% from the measured ones, and within 25% four times in five, though small ones can be far off."}, "notes": ["The gradients are for atoms at rest. Vzz is the tensor's principal value of largest size. A coupling is the size of eQVzz/h, for the isotope's tabulated quadrupole moment Q (Stone, IAEA, INDC(NDS)-0833, 2021). A site's number counts its element's sites in the structure's order."], "caution": "Some of these results are doubtful; see the notes after them.", "structure": {"cell": {"a": 4.087, "c": 21.123}, "sites": [["Sr", "1a", 0, 0, 0], ["Sr", "2g", 0, 0, 0.2057], ["Sr", "2g", 0, 0, 0.4115], ["Mg", "2h", 0.5, 0.5, 0.1031], ["Mg", "2h", 0.5, 0.5, 0.3071], ["Ag", "1d", 0.5, 0.5, 0.5]], "relaxed_in": "r²SCAN", "starting_structure": "a calculated one from the Alexandria database"}, "values": {"sites": {"Sr1": {"Vzz_1e21_V_per_m2": -0.76, "asymmetry": 0.0, "isotope": "87Sr", "quadrupole_coupling_size_MHz": 5.61, "highest_NQR_line_MHz": 0.936}, "Sr2": {"Vzz_1e21_V_per_m2": null}, "Sr3": {"Vzz_1e21_V_per_m2": 0.56, "asymmetry": 0.0, "isotope": "87Sr", "quadrupole_coupling_size_MHz": 4.1, "highest_NQR_line_MHz": 0.684}, "Mg1": {"Vzz_1e21_V_per_m2": -0.11, "asymmetry": 0.0, "Vzz_axis": "along c", "isotope": "25Mg", "quadrupole_coupling_size_MHz": 0.545, "highest_NQR_line_MHz": 0.164}, "Mg2": {"Vzz_1e21_V_per_m2": 0.12, "asymmetry": 0.0, "Vzz_axis": "along c", "isotope": "25Mg", "quadrupole_coupling_size_MHz": 0.587, "highest_NQR_line_MHz": 0.176}, "Ag": {"Vzz_1e21_V_per_m2": -1.94, "asymmetry": 0.0}}}, "ground_state": {"method": "r²SCAN", "program": "dft", "energy_above_hull_meV_per_atom": 51, "magnetic_order": "none"}, "notes_on_the_results": {"notes": ["In 10²¹ V/m², Vzz comes out as −0.52 (asymmetry 0.00) at Sr2. That isn't given as a value, since it changes much with the k-points.", "At Mg1, a coarser mesh of k-points changes the gradient by 6%.", "At Sr1, Sr3 and Ag, a coarser mesh of k-points may change the gradient by up to a quarter, or by 0.04 × 10²¹ V/m² where it is small."]}, "run_times": {"this_property": ["r²SCAN single point with electric field gradients, 2 runs (10 atoms): 11 s (512 k-points) and 15 s (1,176 k-points) on 16 vCPUs (AMD EPYC)."]}}